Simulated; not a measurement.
{"formula": "MnSnO4", "space_group": "I4_1md", "property": "relaxed structure and formation energy", "method": {"name": "r²SCAN+U (U = 1.7 eV on Mn)", "program": "dft", "known_error": "On oxides and halides with a U in our tests, it missed measured formation enthalpies by 0.03 eV per atom and volumes by 1% on average. Its competing phases and elements may have used any of our builds. Put on one zero, their energies agreed within 0.13 meV per atom in nine of ten, but about one magnetic run in fifty ended in another state."}, "notes": ["A learned potential took the relaxation's first steps, and DFT finished it. No distortion of lower symmetry was looked for, except any that an order of spins or orbitals brings, so the crystal may be unstable against one.", "The values with spin–orbit coupling rest on a further run, with no atom moved and the spins started along c. All the others leave it out.", "The hull is built from a list of measured and predicted phases of these elements, in the same method. Most of those were relaxed by a learned potential and then loosely by DFT, which in a few left the potential's cell as it was.", "The energies of the metals with a U, and of O₂, F₂ and Cl₂, each have a shift that is fitted to measured formation enthalpies.", "A label such as O1 counts that element's sites, in the structure's order.", "The formation energy is relative to Mn's fitted energy, grey Sn and O₂'s fitted energy.", "Its gap is called direct or indirect in the zone of the magnetic cell, which is twice as large as the crystal's primitive cell and folds its bands.", "In our tests on oxides, the gap in r²SCAN with a U missed measured ones by 0.5 eV on average, and was about as often too wide as too narrow.", "r²SCAN+U can choose the wrong magnetic order, or give one to a crystal that really has none."], "values": {"formation_energy_eV_per_atom": -1.843, "energy_above_hull_meV_per_atom": 65, "band_gap_eV": 1.26, "gap_is_direct": false, "least_direct_gap_eV": 1.42, "density_g_per_cm3": 6.15, "volume_Å3_per_atom": 10.7, "magnetic_order": "antiferromagnetic", "kind_of_order_is_decided_in_this_method": true, "net_moment_μB_per_formula_unit": 0.0, "formation_energy_with_spin_orbit_eV_per_atom": -1.839, "band_gap_with_spin_orbit_eV": 1.26, "dimensions_of_bonding": 3, "is_polar": true, "nearest_neighbours_Å": {"Mn–O": 1.87, "Sn–O": 2.01}, "neighbours": {"Mn": "6 O (2 at 1.87, 2 at 1.94 and 2 at 1.96 Å) [MnO₆ octahedron, angles 82 to 98°]", "Sn": "6 O (2 at 2.01, 2 at 2.04 and 2 at 2.06 Å) [SnO₆ octahedron, angles 74 to 105°]", "O1": "2 Mn at 1.94 and 1.96 Å and 1 Sn at 2.06 Å", "O2": "1 Mn at 1.87 Å and 2 Sn at 2.01 and 2.04 Å"}, "shortest_distances_of_other_pairs_Å": {"Mn–Sn": 3.04, "Mn–Mn": 3.58, "Sn–Sn": 3.58}, "lowest_mixture_of_other_formulas": [{"formula": "MnO2", "space_group": "P4_2/mnm", "share_of_atoms": 0.5, "formation_energy_eV_per_atom": -1.836, "structure_is_from": "the Materials Project"}, {"formula": "SnO2", "space_group": "P4_2/mnm", "share_of_atoms": 0.5, "formation_energy_eV_per_atom": -1.968, "structure_is_from": "the Materials Project"}], "energy_above_that_mixture_meV_per_atom": 58}, "structure": {"cell": {"a": 6.478, "c": 6.119}, "sites": [["Mn", "4a", 0, 0, 0], ["Sn", "4a", 0, 0, 0.4963], ["O", "8b", 0, 0.303, 0.0107], ["O", "8b", 0, 0.3102, 0.4804]], "relaxed_in": "r²SCAN+U (U = 1.7 eV on Mn)", "before_relaxation": {"source": "a calculated one from the Alexandria database", "space_group": "I4_1md", "cell": {"a": 6.585, "c": 6.228}, "sites": [["Mn", "4a", 0, 0, 0], ["Sn", "4a", 0, 0, 0.496], ["O", "8b", 0, 0.3043, 0.0096], ["O", "8b", 0, 0.3103, 0.4821]]}}, "notes_on_the_results": {"notes": ["Through its 6 O, Mn shares edges with 2 Sn, and corners with 4 Mn (Mn–O–Mn 133°) and 4 Sn. Through its 6 O, Sn shares edges with 2 Mn, and corners with 4 Mn and 4 Sn (Sn–O–Sn 124°).", "The crystal lies 65 meV per atom above another structure of this formula, one from our own calculations in space group Pbcn. That structure has a formation energy of −1.909 eV per atom and 10.5 Å³ per atom, and is listed with 24 atoms in its primitive cell. On its own mesh of k-points, that structure's gap is 2.3 eV in r²SCAN+U (a full calculation may find another magnetic order, and a gap that differs by about 1 eV).", "The relaxed crystal is itself among the listed phases, one from Alexandria.", "Occupations of the d shells' natural orbitals, out of 1 for each spin, with U = 1.7 eV on Mn: Mn, majority 0.99 × 3, 0.49, 0.47 and minority 0.32, 0.30, 0.14 × 2, 0.08."]}, "run_times": {"relaxation_and_ground_state": ["The learned potential PET-OMat, first guess at the structure, which DFT may not use (12 atoms): 7 s on 4 vCPUs (Intel Xeon).", "r²SCAN+U single point, 7 runs (12 atoms): from 9 s (192 k-points, light settings) to 28 s (360 k-points, spin-polarised) on 4 vCPUs, summing to 1.9 min.", "r²SCAN+U single point, 5 runs (24 atoms, spin-polarised): from 10 s (108 k-points, light settings) to 41 s (180 k-points) on 16 vCPUs (AMD EPYC), summing to 88 s.", "r²SCAN+U relaxation, 2 runs (spin-polarised, 5 steps): 12 s (12 atoms, 192 k-points) and 20 s (24 atoms, 32 k-points) on 16 vCPUs (AMD EPYC).", "r²SCAN+U single point with band energies, 3 runs (24 atoms, spin-polarised): from 14 s (30 k-points, bands at 10 k-points) to 49 s (180 k-points, bands at 87 k-points) on 16 vCPUs (AMD EPYC), summing to 98 s.", "r²SCAN+U+SOC single point with band energies (24 atoms, 30 k-points, bands at 10 k-points): 30 s on 16 vCPUs (AMD EPYC).", "Together these used 74 vCPU-minutes."]}}